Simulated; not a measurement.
{"formula": "La3Co2", "space_group": "R-3c", "property": "orbital make-up of the electronic states", "method": {"name": "r²SCAN, with Löwdin's projections of the states", "program": "our DFT code", "known_error": "In our tests on 61 crystals, our DFT code and VASP agreed within 0.05 eV on a centre and 1 point on a share nine times in ten, but another choice of orbitals often changes a share by 10 to 60% of itself, and typically moves a centre by 0.1 eV, or by 0.3 for an early metal's d and 0.7 for a metal's p."}, "notes": ["Our DFT code projects the states on free atoms' orbitals, made orthogonal by Löwdin's method, and our own script averages over energy, so counts and shares are approximate.", "A shell's centre is the mean energy of the middle 80% of its filled states, over all its element's atoms, and its marks are the means around their 10% and 90% points. Its count includes its share of the bonds, so a formally empty shell has one too.", "Energies are from the Fermi level, and states are counted down to −12 eV, or −17 for La 5d. A shell may have gaps between its marks, so its centre is a mean and needn't be a level. Weight in a distant band can pull a mark far out, and the centre too.", "Densities of states are of both spins, and are converged to about 5%, except beside narrow peaks and in dips. Those at the Fermi level are averaged over about 0.1 eV, so beside a steep edge they take in its tail.", "The rest of the states lies in shells that aren't named, such as most elements' outer s, or in no orbital, as between the atoms. Most metals' empty p shells aren't projected on, so their neighbours' counts and shares take in part of that weight.", "The d shell of La is wide enough to take in part of the neighbours' states, so its weight in the filled states and at the Fermi level can be too high.", "The f shell of La is empty in the free atom, so its count is mixed in from other states, and its weight in the filled states and at the Fermi level depends much on the projection.", "The remaining notes are on the crystal's structure and ground state.", "r²SCAN puts the magnetic metals Cr, Fe and Co too low in energy beside many of their compounds, so one that has been made can seem unstable, most of all where that element is among its competing phases."], "structure": {"cell": {"a": 6.981, "c": 19.029}, "sites": [["La", "18e", 0.3321, 0, 0.25], ["Co", "12c", 0, 0, 0.1771]], "relaxed_in": "r²SCAN", "starting_structure": "a calculated one from the Open Quantum Materials Database"}, "values": {"filled_shells": {"La 5d": {"electrons_per_atom": 2.3, "centre_eV": -1.72, "lower_mark_eV": -2.8, "upper_mark_eV": -0.5}, "La 4f": {"electrons_per_atom": 0.2, "centre_eV": -1.31, "lower_mark_eV": -2.3, "upper_mark_eV": -0.4}, "Co 3d": {"electrons_per_atom": 8.0, "centre_eV": -1.45, "lower_mark_eV": -2.3, "upper_mark_eV": -0.9}}, "states_at_the_fermi_level_per_eV_per_atom": 0.58, "mean_states_per_eV_per_atom_in_ranges_from_the_fermi_level": {"−1.5 to 0 eV": 1.75, "−0.3 to 0 eV": 0.54, "0 to 0.3 eV": 0.75, "0 to 1.5 eV": 1.25}, "shares_at_the_fermi_level_percent": {"La 5d": 53, "Co 3d": 23, "La 4f": 6, "the rest": 18}, "states_at_the_fermi_level_per_eV_per_atom_of_its_element": {"La 5d": 0.51, "La 4f": 0.057, "Co 3d": 0.34}}, "ground_state": {"method": "r²SCAN", "program": "our DFT code", "energy_above_hull_meV_per_atom": 153, "magnetic_order": "none"}, "notes_on_the_results": {"notes": ["Within 1.5 eV of the Fermi level the density of states, per eV and atom and averaged over about 0.1 eV, is highest (3.81) at −1.00 eV. It stays above half of that from −1.83 to −0.83 eV, which reaches beyond those 1.5 eV. Within 1.5 eV of the Fermi level it is lowest (0.50) at −0.20 eV.", "The remaining notes are on the crystal's structure and ground state.", "Another structure of this formula, one built by analogy in space group Pnnm, lies 43 meV per atom below the crystal."]}, "run_times": {"this_property": ["Our DFT code, r²SCAN single point with density of states (10 atoms, 6×6×6 k-mesh, 12×12×12 k-mesh for the density of states): 43 s on 16 vCPUs (AMD EPYC)."]}}